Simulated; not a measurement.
{"formula": "MgZnS2", "space_group": "Pmc2_1", "property": "point defect", "of": {"defect": "interstitial H"}, "method": {"name": "HSE06 supercell at one k-point, with the atoms held where r²SCAN left them after a search in PBEsol, and corrected for its size", "program": "VASP 6.6.1, with our DFT code for the band gap and the permittivities, and pydefect 0.10.1 for the correction", "known_error": "Hydrogen's levels were 0.09 eV from measured ones on average in eight semiconductors, though in wide gaps it came out deep where a shallow state is also seen."}, "notes": ["Charges from +1 to −1 were calculated, in a supercell of 48 atoms whose images lie 10.1 Å apart. There, at one mean-value k-point, away from Γ, VASP relaxed eleven defect structures with PBEsol, and then, with r²SCAN, the best at each charge that the defect held. A relaxation stops, often at its first step in the second functional, once it is predicted to gain under 4 meV more in the first or 8 meV in the second, and that gain is counted. One that runs out of steps may have up to 50 meV left. The size correction (after Kumagai and Oba) uses a static permittivity of 7.1 to 7.6 by axis.", "Only its likeliest places were calculated, so a lower one may have been missed. Only the nearest neighbours are listed, so longer bonds may be left out.", "The remaining notes are on the crystal's structure and ground state.", "The gap in r²SCAN is typically 20 to 30% too narrow, by our tests."], "caution": "Some of these results are doubtful; see the notes after them.", "values": {"host_band_gap_eV": 3.88, "stable_charges": [1, -1], "transition_levels": [{"charges": "+1/-1", "above_valence_band_eV": 2.38, "below_conduction_band_eV": 1.5}]}, "structure": {"cell": {"a": 3.906, "b": 6.795, "c": 6.368}, "sites": [["Mg", "2a", 0, 0.1708, 0], ["Zn", "2b", 0.5, 0.336, 0.5], ["S", "2a", 0, 0.1737, 0.3853], ["S", "2b", 0.5, 0.3434, 0.8679]], "relaxed_in": "r²SCAN", "starting_structure": "a calculated one from the Alexandria database"}, "ground_state": {"method": "r²SCAN", "program": "our DFT code", "energy_above_hull_meV_per_atom": 26, "magnetic_order": "none"}, "notes_on_the_results": {"notes": ["VASP then ran HSE06 on three of the defect's structures and on the perfect cell, with the atoms held. Those are the states that were stable in r²SCAN or might become so, and the hybrid hasn't tested any other charge. The valence-band top is the perfect cell's highest level, moved by r²SCAN's step from its k-point to the true top, and the gap of 3.9 eV is HSE06's by our DFT code.", "As the Fermi level rises through the gap, the defect's charge goes from +1 to −1. (+1/−1) lies 2.38 eV above the valence-band top and 1.50 eV below the conduction-band bottom. It takes more than one electron at once (negative U), and there the charge 0 lies 0.80 eV higher.", "Counting from the valence-band top, the study from r²SCAN's energies, in the same gap, has (+1/−1) at 2.33 eV.", "At a charge of +1, it has 1 S at 1.35 Å, and one Zn atom has moved 0.8 Å away from it. At a charge of −1, it has 1 Zn at 1.83 Å and 2 Mg at 2.05 Å.", "HSE06 often makes so wide a gap too narrow, by a few tenths of an eV or, in the widest, by over 2 eV, so levels may lie further from one edge or both than is given, and one just inside the true gap may be missed."]}, "run_times": {"this_property": ["Our DFT code, r²SCAN single point (8 atoms, 54 k-points): 7 s on 4 vCPUs (AMD EPYC).", "Our DFT code, HSE06 single point with band energies (8 atoms, 45 k-points, bands at 1 k-point): 25 s on 16 vCPUs (AMD EPYC).", "Our DFT code, r²SCAN single point with band energies (8 atoms, 128 k-points, bands at 4 k-points): 10 s on 4 vCPUs (AMD EPYC).", "Our DFT code, r²SCAN DFPT Γ-point phonons, permittivity and Born charges with their ground state (8 atoms, 54 k-points, further k-points of its own for the field's response): 44 s on 16 vCPUs (Intel Xeon).", "pydefect, finite-size charge corrections, 13 runs: 2 to 4 s each on 4 vCPUs (AMD EPYC), summing to 41 s.", "Its runs, timed or not, include those on the perfect crystal, and the semilocal search for the defect's structures."]}}